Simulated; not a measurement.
{"formula": "Mn8Si", "space_group": "Fmm2", "property": "a calculation that gave no result", "of": {"calculation": "magnetocrystalline anisotropy", "settings": {"functional": "r2SCAN", "self-consistent": false}}, "method": {"name": "magnetocrystalline anisotropy, for the crystal as relaxed in r²SCAN", "program": "dft"}, "notes": ["The remaining notes are on the crystal's structure and ground state.", "A non-collinear magnetic order, of which none was calculated, may be lower.", "r²SCAN can give a metal moments that are too large, or that the real one lacks, and can choose the wrong order.", "r²SCAN's large moments on Mn made several metals' volumes over 5% too large in our tests."], "structure": {"cell": {"a": 3.857, "b": 11.646, "c": 10.815}, "sites": [["Mn", "4a", 0, 0, 0], ["Mn", "4a", 0, 0, 0.3303], ["Mn", "8c", 0, 0.163, 0.1619], ["Mn", "8c", 0, 0.1661, 0.5], ["Mn", "8c", 0, 0.1666, 0.8291], ["Si", "4a", 0, 0, 0.6749]], "relaxed_in": "r²SCAN", "starting_structure": "a calculated one from the Alexandria database"}, "ground_state": {"method": "r²SCAN", "program": "dft", "energy_above_hull_meV_per_atom": 52, "magnetic_order": "ferrimagnetic"}, "notes_on_the_results": {"notes": ["The anisotropy is not settled, since the spins' response to spin–orbit coupling comes out unstable. An unstable response may be the method's fault, or the calculated collinear order may be no minimum.", "The remaining notes are on the crystal's structure and ground state.", "The crystal's relaxation began in space group I4/mmm with 9 atoms in the primitive cell, and didn't keep that symmetry."]}, "run_times": {"this_calculation": ["r²SCAN single point with force-theorem magnetic anisotropy, stopped by an error, 3 runs (9 atoms, 375 k-points, spin-polarised): 57 s to 1.9 min each on 16 vCPUs (AMD EPYC), summing to 4.0 min."]}}